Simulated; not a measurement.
{"formula": "K2AgNbS4", "space_group": "Fddd", "property": "refractive index and optical absorption", "method": {"name": "r²SCAN+rVV10 by independent particles, moved to HSE06's gap, without excitons, local fields, phonons or spin–orbit coupling", "program": "dft", "known_error": "In our tests on 54 crystals with direct gaps over 1.2 eV, it missed the refractive index measured below the gap by 3% on average, while Abbe numbers were about a quarter too high, and absorption near the edge was often only half the measured."}, "notes": ["The onsets share the error of HSE06's gap. In our tests on nine compounds of Cu with an early transition metal, HSE06 was usually too wide, by 0.3 eV on average, and in two such oxides of Ag it was within 0.25.", "Coordinates of k are in the reciprocal axes of the conventional cell.", "The remaining notes are on the crystal's structure and ground state.", "A crystal with this formula and space group has been made, but this one began from another, predicted structure, and needn't have the same arrangement of atoms.", "r²SCAN+rVV10 puts Cu's and Ag's filled d levels too high, so such a compound's gap is typically 0.6 to 1.1 eV too narrow, and can close."], "values": {"refractive_index_at_long_wavelengths": 2.24, "electronic_permittivity": 5.0, "refractive_index_at_589_nm": 2.42, "refractive_index_at_589_nm_by_polarisation": {"along a": 2.46, "along b": 2.43, "along c": 2.36}, "birefringence_at_long_wavelengths": 0.101, "birefringence_at_589_nm": 0.103, "abbe_number": null, "onset_of_direct_absorption_at_1_per_μm_eV": 2.69, "onset_above_band_gap_eV": 0.18, "onset_of_direct_absorption_at_10_per_μm_eV": 3.27, "direct_absorption_at_589_nm_per_μm": 0, "efficiency_of_an_ideal_solar_cell_0.5_μm_thick_by_direct_absorption_percent": 8.2}, "structure": {"origin_choice": 2, "cell": {"a": 5.804, "b": 13.043, "c": 23.17}, "sites": [["K", "16g", 0.125, 0.125, 0.3035], ["Ag", "8a", 0.125, 0.125, 0.125], ["Nb", "8b", 0.125, 0.125, 0.625], ["S", "32h", 0.0962, 0.2694, 0.8181]], "relaxed_in": "r²SCAN+rVV10", "starting_structure": "a calculated one from the Alexandria database"}, "ground_state": {"method": "r²SCAN+rVV10", "program": "dft", "energy_above_hull_meV_per_atom": 37, "magnetic_order": "none"}, "notes_on_the_results": {"notes": ["Every transition is moved up by 0.61 eV, which makes the least direct gap 2.69 eV, as in HSE06. The band gap in HSE06 is 2.51 eV, and without phonons nothing is absorbed between the two.", "The transition across r²SCAN+rVV10's least direct gap, at a point near k = (0.53, 0, 0), is weak: its Kane energy 2|p|²/m is 0.43 eV, as a mean over polarisations (0.00 along a, 1.3 along b and 0.00 along c). The first transition at that point whose mean Kane energy is 1 eV or more lies 1.83 eV higher.", "Some polarisation reaches 1 per μm at 2.69 eV, and at 3.03 eV all of them do, a spread of 0.34 eV. By axis, it is first reached at 3.01 eV along a, 2.69 eV along b and 3.03 eV along c.", "Up to 10 eV, the mean ε₂, smoothed by 0.1 eV, has peaks of 5.1 at 3.8 eV, 5.2 at 4.6 eV, 6.5 at 6.0 eV and 3.9 at 8.7 eV.", "The mean index rises by 0.2117 from 656 to 486 nm, for an Abbe number of 6.7, which doesn't count, since the crystal absorbs at or near those wavelengths.", "Sunlight (AM1.5G) offers 6.1 mA/cm² above the band gap of 2.51 eV, of which a film 500 nm thick on a mirror, with no reflection at its front, absorbs 4.0 by direct transitions. With only the radiative loss of a perfect absorber with that gap, a film's efficiency would be 8.2%.", "The remaining notes are on the crystal's structure and ground state.", "The crystal lies 37 meV per atom above another structure of this formula, one from the Materials Project in space group Fddd too but with its atoms arranged differently."]}, "run_times": {"this_property": ["HSE06 single point with band energies (16 atoms, 30 k-points, bands at 6 k-points): 15 s on 16 vCPUs (AMD EPYC).", "r²SCAN+rVV10 single point with independent-particle optics (16 atoms, 48 k-points, 24-point k-mesh for the optics, 163 bands, k·p interpolation between the k-points): 2.1 min on 4 vCPUs (Intel Xeon).", "r²SCAN+rVV10 single point with independent-particle optics (16 atoms, 48 k-points, 1 k-point for the optics, 40 empty bands): 74 s on 4 vCPUs (Intel Xeon).", "Together these used 18 vCPU-minutes."]}}